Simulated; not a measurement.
{"material": "amorphous SiTiO₄ on 3C-SiC", "family": "amorphous insulators on silicon, germanium and other cubic channels", "design": {"channel": "3C-SiC", "host": "Si", "guest": "Ti", "share": 0.5, "nitrogen": 0}, "what": "one periodic stack of amorphous SiTiO₄ and 3C-SiC(001), with two interfaces", "formula": "Ti15C60O80Si85", "method": "A stack is periodic, with two abrupt interfaces on 3C-SiC(001), and has no native oxide, interlayer, hydrogen or fixed charge. Both of the channel's faces end in Si. The insulator has just enough extra anions to take the electrons of the faces' cut bonds. The insulator was melted and quenched between the faces by the learned potential PET-MAD, with every mass set to 25 u, under restraints that keep the channel whole, its back bonds free of anions, the anions apart and the film unpolarised. Then r²SCAN relaxed it for up to about eight steps at one k-point, with the channel's inner planes held, and lined up the two sides by the potentials at their atoms. The insulator's edges are medians over 6 cells of the glass alone, which PET-MAD quenched and r²SCAN relaxed. They are from PBE0 with 1/ε∞ of exact exchange, in one snapshot of PET-MAD's zero-point and 300 K vibrations. The channel's edges are HSE06's at r²SCAN's lattice, with the valence edge raised as spin–orbit coupling raises r²SCAN's. The code is our DFT code, but for the channel's lattice and spin–orbit shift and the glass's ε∞, which are VASP's.", "check_against_measurements": {"summary": "This method failed its check, against internal photoemission from one group on 12 channels and photoemission from seven groups on silicon. Between channels, a change in the insulator's conduction edge over the channel's valence edge was 0.68 eV off (root mean square), where 0.5 was allowed and predicting no change gives 0.70. A change of insulator was 0.69 eV off for electrons, against 0.64, and 0.87 for holes, against 0.92. Without silica, both were about twice as far off as predicting no change. Against internal photoemission, the conduction edges of insulators other than silica lay 0.5 eV too low on silicon, on average, and 0.5 eV too high on germanium. Barriers for holes were 0.7 eV too high on average, and Al₂O₃'s and HfO₂'s on silicon 0.9 to 2.3 eV too high. Nine of the alloy channels weren't compared, SiGe among them. The channel's gap, which the barrier for electrons subtracts, is unchecked, as are the density, the permittivity and the bonds.", "properties": {}}, "caveats": ["The potential feels no long-range field, and it sets where the ions near the interface end up, and so the interface's dipole. Melting eight pairs again in r²SCAN moved their mean barriers by up to 0.7 eV, and the standard errors leave that out.", "A stack has a gap if r²SCAN gives it over 0.3 eV at its one k-point. The others are averaged in, and the mean is unsound if they are the majority.", "By our own rule, a cell is partly crystallised if its cations' strongest Bragg peak is over half a perfect crystal's. Glassy ones have 0.15 to 0.4 of it, and some lie between.", "The hybrid's gaps of these glasses can miss those of real films by about 2 eV either way. Silica's is 9.9 eV against a measured 8.9 (Afanas'ev and Stesmans, 2000)."], "against_photoemission": "This very pair wasn't compared. In the check's SiO₂ on 3C-SiC, the insulator's conduction edge over the channel's valence edge is within 0.1 eV of one group's measured value, and the barrier for holes is 1.09 eV above what follows from that group's gap of the insulator. This design may miss by another amount.", "this_stack": {"electron_barrier_ev": 1.879, "hole_barrier_ev": 2.48, "r2scan_gap_at_one_k_point_ev": 2.635}, "mean_of_all_stacks": {"electron_barrier_ev": 1.891, "hole_barrier_ev": 2.466, "percent_with_a_gap": 100.0}, "partly_crystallised": false, "strongest_bragg_peak_of_the_cations": 0.244, "mean_atom_of_the_channel_faces": {"bonds_to_insulator_anions": 2.0, "bonds_to_insulator_cations": 0.0, "bonds_along_the_face": 0.0, "share_with_under_four_bonds": 0.0}, "largest_force_left_ev_angstrom": 0.061, "quench_ps": 13.8, "structure_from_learned_potential": {"lattice_angstrom": [[8.708, 4.354, 0.0], [-4.354, 8.708, 0.0], [0.0, 0.0, 32.149]], "sites_fractional": [["Si", 0.9823, 0.9955, 0.403], ["Si", 0.2621, 0.1028, 0.411], ["Si", 0.1858, 0.399, 0.4014], ["Si", 0.4662, 0.4877, 0.4072], ["Si", 0.4012, 0.802, 0.4044], ["Si", 0.6949, 0.8997, 0.4033], ["Si", 0.6292, 0.1977, 0.4106], ["Si", 0.9082, 0.3059, 0.4033], ["Si", 0.8282, 0.624, 0.4108], ["Si", 0.1151, 0.7055, 0.4026], ["C", 0.2416, 0.2463, 0.3716], ["C", 0.3464, 0.959, 0.3755], ["C", 0.4491, 0.6462, 0.3729], ["C", 0.5453, 0.3426, 0.3767], ["C", 0.6509, 0.0531, 0.3719], ["C", 0.7535, 0.7501, 0.3724], ["C", 0.8488, 0.4609, 0.3749], ["C", 0.9462, 0.1512, 0.3706], ["C", 0.0489, 0.851, 0.3706], ["C", 0.1494, 0.5524, 0.3694], ["Si", 0.0968, 0.1981, 0.3372], ["Si", 0.2003, 0.9033, 0.3386], ["Si", 0.3008, 0.5996, 0.3373], ["Si", 0.3979, 0.2946, 0.3397], ["Si", 0.4975, 0.0045, 0.3397], ["Si", 0.6014, 0.6968, 0.3392], ["Si", 0.6972, 0.4027, 0.3408], ["Si", 0.7979, 0.1005, 0.3374], ["Si", 0.9002, 0.7994, 0.3374], ["Si", 0.9974, 0.503, 0.3379], ["C", 0.15, 0.05, 0.3047], ["C", 0.45, 0.15, 0.3047], ["C", 0.35, 0.45, 0.3047], ["C", 0.65, 0.55, 0.3047], ["C", 0.55, 0.85, 0.3047], ["C", 0.85, 0.95, 0.3047], ["C", 0.75, 0.25, 0.3047], ["C", 0.05, 0.35, 0.3047], ["C", 0.95, 0.65, 0.3047], ["C", 0.25, 0.75, 0.3047], ["Si", 0.0, 0.0, 0.2709], ["Si", 0.3, 0.1, 0.2709], ["Si", 0.2, 0.4, 0.2709], ["Si", 0.5, 0.5, 0.2709], ["Si", 0.4, 0.8, 0.2709], ["Si", 0.7, 0.9, 0.2709], ["Si", 0.6, 0.2, 0.2709], ["Si", 0.9, 0.3, 0.2709], ["Si", 0.8, 0.6, 0.2709], ["Si", 0.1, 0.7, 0.2709], ["C", 0.25, 0.25, 0.237], ["C", 0.35, 0.95, 0.237], ["C", 0.45, 0.65, 0.237], ["C", 0.55, 0.35, 0.237], ["C", 0.65, 0.05, 0.237], ["C", 0.75, 0.75, 0.237], ["C", 0.85, 0.45, 0.237], ["C", 0.95, 0.15, 0.237], ["C", 0.05, 0.85, 0.237], ["C", 0.15, 0.55, 0.237], ["Si", 0.1, 0.2, 0.2032], ["Si", 0.2, 0.9, 0.2032], ["Si", 0.3, 0.6, 0.2032], ["Si", 0.4, 0.3, 0.2032], ["Si", 0.5, 1.0, 0.2032], ["Si", 0.6, 0.7, 0.2032], ["Si", 0.7, 0.4, 0.2032], ["Si", 0.8, 0.1, 0.2032], ["Si", 0.9, 0.8, 0.2032], ["Si", 1.0, 0.5, 0.2032], ["C", 0.15, 0.05, 0.1693], ["C", 0.45, 0.15, 0.1693], ["C", 0.35, 0.45, 0.1693], ["C", 0.65, 0.55, 0.1693], ["C", 0.55, 0.85, 0.1693], ["C", 0.85, 0.95, 0.1693], ["C", 0.75, 0.25, 0.1693], ["C", 0.05, 0.35, 0.1693], ["C", 0.95, 0.65, 0.1693], ["C", 0.25, 0.75, 0.1693], ["Si", 0.0, 0.0, 0.1354], ["Si", 0.3, 0.1, 0.1354], ["Si", 0.2, 0.4, 0.1354], ["Si", 0.5, 0.5, 0.1354], ["Si", 0.4, 0.8, 0.1354], ["Si", 0.7, 0.9, 0.1354], ["Si", 0.6, 0.2, 0.1354], ["Si", 0.9, 0.3, 0.1354], ["Si", 0.8, 0.6, 0.1354], ["Si", 0.1, 0.7, 0.1354], ["C", 0.25, 0.25, 0.1016], ["C", 0.35, 0.95, 0.1016], ["C", 0.45, 0.65, 0.1016], ["C", 0.55, 0.35, 0.1016], ["C", 0.65, 0.05, 0.1016], ["C", 0.75, 0.75, 0.1016], ["C", 0.85, 0.45, 0.1016], ["C", 0.95, 0.15, 0.1016], ["C", 0.05, 0.85, 0.1016], ["C", 0.15, 0.55, 0.1016], ["Si", 0.101, 0.1997, 0.0677], ["Si", 0.2051, 0.901, 0.0663], ["Si", 0.3008, 0.6013, 0.0684], ["Si", 0.3984, 0.2988, 0.0681], ["Si", 0.494, 0.9996, 0.0663], ["Si", 0.5974, 0.7022, 0.0687], ["Si", 0.7041, 0.4009, 0.0673], ["Si", 0.8012, 0.1018, 0.068], ["Si", 0.8986, 0.8, 0.0682], ["Si", 0.995, 0.4997, 0.0669], ["C", 0.1551, 0.0516, 0.0317], ["C", 0.4437, 0.1503, 0.0314], ["C", 0.3494, 0.4506, 0.0361], ["C", 0.6488, 0.5531, 0.0364], ["C", 0.5442, 0.8491, 0.0323], ["C", 0.8499, 0.951, 0.0355], ["C", 0.7559, 0.2513, 0.0316], ["C", 0.0477, 0.3493, 0.0338], ["C", 0.943, 0.6503, 0.0319], ["C", 0.2539, 0.7488, 0.0321], ["Si", 0.0034, 0.9869, 0.0021], ["Si", 0.2864, 0.1334, 0.9941], ["Si", 0.1952, 0.4179, 0.0031], ["Si", 0.5055, 0.4844, 0.0039], ["Si", 0.4102, 0.7668, 0.9956], ["Si", 0.6954, 0.9149, 0.0025], ["Si", 0.6, 0.1994, 0.0013], ["Si", 0.9172, 0.2729, 0.9968], ["Si", 0.7772, 0.6313, 0.9999], ["Si", 0.0983, 0.7015, 0.0009], ["O", 0.1264, 0.9901, 0.6708], ["O", 0.365, 0.4534, 0.6431], ["Si", 0.2894, 0.9743, 0.661], ["Si", 0.0244, 0.3569, 0.5646], ["O", 0.8004, 0.4664, 0.8165], ["Si", 0.5644, 0.3016, 0.7572], ["O", 0.2413, 0.2866, 0.976], ["O", 0.2186, 0.1874, 0.8738], ["O", 0.8107, 0.8913, 0.5871], ["O", 0.5758, 0.7562, 0.5815], ["O", 0.1553, 0.3417, 0.5962], ["Ti", 0.2543, 0.2425, 0.506], ["O", 0.8561, 0.0188, 0.5178], ["O", 0.3794, 0.3688, 0.5242], ["O", 0.3117, 0.1784, 0.4534], ["O", 0.4844, 0.1765, 0.9019], ["O", 0.0495, 0.3513, 0.4283], ["O", 0.9915, 0.755, 0.6326], ["O", 0.2941, 0.0675, 0.9479], ["Ti", 0.3558, 0.7858, 0.8948], ["O", 0.7303, 0.2705, 0.7605], ["O", 0.3475, 0.9579, 0.8751], ["O", 0.4772, 0.6948, 0.8607], ["O", 0.804, 0.6125, 0.595], ["O", 0.1034, 0.4255, 0.8612], ["Si", 0.6203, 0.6034, 0.4827], ["O", 0.9267, 0.3595, 0.9539], ["Si", 0.7637, 0.4522, 0.6111], ["Si", 0.2481, 0.984, 0.5686], ["Ti", 0.0581, 0.5492, 0.7122], ["O", 0.8718, 0.8893, 0.7106], ["O", 0.1166, 0.0381, 0.4299], ["O", 0.0064, 0.5106, 0.5473], ["Si", 0.4908, 0.8151, 0.5419], ["O", 0.5841, 0.1194, 0.453], ["O", 0.7492, 0.6555, 0.455], ["O", 0.3401, 0.8158, 0.6681], ["Ti", 0.0527, 0.6029, 0.8662], ["Ti", 0.0186, 0.8438, 0.6797], ["O", 0.6637, 0.2157, 0.8408], ["O", 0.8383, 0.9494, 0.4281], ["O", 0.0403, 0.4795, 0.7685], ["Ti", 0.5564, 0.3771, 0.5433], ["O", 0.6474, 0.2231, 0.5325], ["Si", 0.5839, 0.2866, 0.8795], ["Si", 0.8236, 0.4515, 0.9259], ["O", 0.6971, 0.7667, 0.6556], ["O", 0.5273, 0.3339, 0.7087], ["Ti", 0.8086, 0.2842, 0.8117], ["O", 0.9822, 0.6583, 0.4293], ["Si", 0.2101, 0.4669, 0.6262], ["O", 0.8854, 0.6142, 0.7203], ["O", 0.0932, 0.4671, 0.6632], ["O", 0.6667, 0.5045, 0.5199], ["Ti", 0.0204, 0.659, 0.5809], ["Ti", 0.6785, 0.0738, 0.503], ["Si", 0.722, 0.7637, 0.6069], ["O", 0.6487, 0.0561, 0.9768], ["Ti", 0.3418, 0.7061, 0.7146], ["O", 0.4588, 0.6154, 0.9768], ["Si", 0.3343, 0.1027, 0.8995], ["O", 0.7747, 0.2616, 0.4302], ["O", 0.2773, 0.565, 0.8128], ["O", 0.6037, 0.4161, 0.5969], ["O", 0.2204, 0.307, 0.7979], ["O", 0.3127, 0.0194, 0.6134], ["O", 0.5501, 0.5029, 0.4492], ["O", 0.9567, 0.122, 0.976], ["O", 0.1477, 0.5579, 0.977], ["O", 0.3885, 0.8313, 0.9501], ["O", 0.3655, 0.8353, 0.753], ["Si", 0.933, 0.9275, 0.5531], ["O", 0.5504, 0.847, 0.4267], ["O", 0.5481, 0.3429, 0.9782], ["O", 0.7286, 0.4571, 0.6599], ["O", 0.5659, 0.9546, 0.5263], ["O", 0.7438, 0.78, 0.9767], ["O", 0.2604, 0.514, 0.7336], ["O", 0.9034, 0.5631, 0.8986], ["O", 0.5106, 0.6199, 0.702], ["O", 0.7184, 0.7138, 0.7702], ["O", 0.2565, 0.7523, 0.4281], ["O", 0.0729, 0.2678, 0.5239], ["O", 0.9921, 0.7789, 0.5385], ["Ti", 0.7208, 0.7839, 0.7142], ["Ti", 0.862, 0.6077, 0.7828], ["O", 0.0796, 0.9928, 0.5703], ["O", 0.0506, 0.8452, 0.9767], ["O", 0.1885, 0.707, 0.8903], ["O", 0.5224, 0.4392, 0.7839], ["O", 0.4831, 0.1612, 0.7697], ["Ti", 0.4533, 0.004, 0.7401], ["Si", 0.2061, 0.4618, 0.7792], ["Si", 0.13, 0.2758, 0.8408], ["O", 0.4787, 0.4095, 0.867], ["O", 0.1917, 0.6082, 0.5994], ["O", 0.3166, 0.4491, 0.4282], ["O", 0.1341, 0.7232, 0.7096], ["O", 0.7435, 0.5359, 0.9609], ["Ti", 0.4573, 0.5397, 0.8286], ["O", 0.511, 0.711, 0.5022], ["O", 0.8771, 0.3446, 0.5917], ["O", 0.329, 0.8455, 0.5516], ["Ti", 0.5348, 0.4648, 0.6707], ["O", 0.6081, 0.9299, 0.7232], ["O", 0.9809, 0.2149, 0.827], ["O", 0.9776, 0.6872, 0.821], ["O", 0.7125, 0.3507, 0.9051], ["O", 0.3716, 0.0696, 0.6936], ["O", 0.2998, 0.1005, 0.5364]]}, "structure_after_r2scan": {"lattice_angstrom": [[8.708, 4.354, 0.0], [-4.354, 8.708, 0.0], [0.0, 0.0, 32.149]], "sites_fractional": [["Si", 0.9855, 0.9966, 0.4037], ["Si", 0.2671, 0.0993, 0.4089], ["Si", 0.1875, 0.3986, 0.4016], ["Si", 0.4688, 0.4835, 0.4073], ["Si", 0.4027, 0.8002, 0.4047], ["Si", 0.6957, 0.8985, 0.404], ["Si", 0.6326, 0.1948, 0.4123], ["Si", 0.9104, 0.3065, 0.4029], ["Si", 0.8322, 0.6203, 0.4097], ["Si", 0.1168, 0.7054, 0.4029], ["C", 0.2425, 0.2459, 0.3714], ["C", 0.3478, 0.9561, 0.3749], ["C", 0.4509, 0.6441, 0.3736], ["C", 0.5467, 0.3397, 0.3768], ["C", 0.6515, 0.0518, 0.3728], ["C", 0.7548, 0.7496, 0.373], ["C", 0.8511, 0.4603, 0.3742], ["C", 0.9471, 0.1506, 0.3709], ["C", 0.0496, 0.8515, 0.3711], ["C", 0.1511, 0.5523, 0.3697], ["Si", 0.0972, 0.1979, 0.3373], ["Si", 0.2005, 0.9028, 0.3385], ["Si", 0.302, 0.5992, 0.3376], ["Si", 0.3988, 0.2945, 0.3396], ["Si", 0.4988, 0.0039, 0.3397], ["Si", 0.6022, 0.6966, 0.3396], ["Si", 0.698, 0.4014, 0.3408], ["Si", 0.7983, 0.1004, 0.3378], ["Si", 0.9009, 0.7998, 0.3378], ["Si", 0.9992, 0.5033, 0.3378], ["C", 0.15, 0.05, 0.3047], ["C", 0.45, 0.15, 0.3047], ["C", 0.35, 0.45, 0.3047], ["C", 0.65, 0.55, 0.3047], ["C", 0.55, 0.85, 0.3047], ["C", 0.85, 0.95, 0.3047], ["C", 0.75, 0.25, 0.3047], ["C", 0.05, 0.35, 0.3047], ["C", 0.95, 0.65, 0.3047], ["C", 0.25, 0.75, 0.3047], ["Si", 0.0, 0.0, 0.2709], ["Si", 0.3, 0.1, 0.2709], ["Si", 0.2, 0.4, 0.2709], ["Si", 0.5, 0.5, 0.2709], ["Si", 0.4, 0.8, 0.2709], ["Si", 0.7, 0.9, 0.2709], ["Si", 0.6, 0.2, 0.2709], ["Si", 0.9, 0.3, 0.2709], ["Si", 0.8, 0.6, 0.2709], ["Si", 0.1, 0.7, 0.2709], ["C", 0.25, 0.25, 0.237], ["C", 0.35, 0.95, 0.237], ["C", 0.45, 0.65, 0.237], ["C", 0.55, 0.35, 0.237], ["C", 0.65, 0.05, 0.237], ["C", 0.75, 0.75, 0.237], ["C", 0.85, 0.45, 0.237], ["C", 0.95, 0.15, 0.237], ["C", 0.05, 0.85, 0.237], ["C", 0.15, 0.55, 0.237], ["Si", 0.1, 0.2, 0.2032], ["Si", 0.2, 0.9, 0.2032], ["Si", 0.3, 0.6, 0.2032], ["Si", 0.4, 0.3, 0.2032], ["Si", 0.5, 1.0, 0.2032], ["Si", 0.6, 0.7, 0.2032], ["Si", 0.7, 0.4, 0.2032], ["Si", 0.8, 0.1, 0.2032], ["Si", 0.9, 0.8, 0.2032], ["Si", 1.0, 0.5, 0.2032], ["C", 0.15, 0.05, 0.1693], ["C", 0.45, 0.15, 0.1693], ["C", 0.35, 0.45, 0.1693], ["C", 0.65, 0.55, 0.1693], ["C", 0.55, 0.85, 0.1693], ["C", 0.85, 0.95, 0.1693], ["C", 0.75, 0.25, 0.1693], ["C", 0.05, 0.35, 0.1693], ["C", 0.95, 0.65, 0.1693], ["C", 0.25, 0.75, 0.1693], ["Si", 0.0, 0.0, 0.1354], ["Si", 0.3, 0.1, 0.1354], ["Si", 0.2, 0.4, 0.1354], ["Si", 0.5, 0.5, 0.1354], ["Si", 0.4, 0.8, 0.1354], ["Si", 0.7, 0.9, 0.1354], ["Si", 0.6, 0.2, 0.1354], ["Si", 0.9, 0.3, 0.1354], ["Si", 0.8, 0.6, 0.1354], ["Si", 0.1, 0.7, 0.1354], ["C", 0.25, 0.25, 0.1016], ["C", 0.35, 0.95, 0.1016], ["C", 0.45, 0.65, 0.1016], ["C", 0.55, 0.35, 0.1016], ["C", 0.65, 0.05, 0.1016], ["C", 0.75, 0.75, 0.1016], ["C", 0.85, 0.45, 0.1016], ["C", 0.95, 0.15, 0.1016], ["C", 0.05, 0.85, 0.1016], ["C", 0.15, 0.55, 0.1016], ["Si", 0.1021, 0.1989, 0.0676], ["Si", 0.2057, 0.9004, 0.0662], ["Si", 0.3013, 0.6005, 0.0682], ["Si", 0.3986, 0.2985, 0.0682], ["Si", 0.4947, 0.9994, 0.0665], ["Si", 0.5981, 0.701, 0.0684], ["Si", 0.7046, 0.4006, 0.0673], ["Si", 0.8019, 0.1013, 0.0681], ["Si", 0.8987, 0.7993, 0.0682], ["Si", 0.9956, 0.4992, 0.0671], ["C", 0.1574, 0.0505, 0.0316], ["C", 0.4454, 0.1506, 0.0321], ["C", 0.3497, 0.4495, 0.0361], ["C", 0.6505, 0.5518, 0.0358], ["C", 0.5447, 0.8486, 0.0327], ["C", 0.8508, 0.9503, 0.0358], ["C", 0.7572, 0.2511, 0.032], ["C", 0.0487, 0.3487, 0.0346], ["C", 0.9438, 0.6496, 0.0322], ["C", 0.2549, 0.7483, 0.0322], ["Si", 0.0044, 0.9862, 0.0026], ["Si", 0.2921, 0.1321, 0.9947], ["Si", 0.1954, 0.4152, 0.0034], ["Si", 0.5055, 0.4836, 0.0042], ["Si", 0.4116, 0.7666, 0.9963], ["Si", 0.6962, 0.914, 0.0032], ["Si", 0.6015, 0.199, 0.0019], ["Si", 0.9192, 0.2719, 0.998], ["Si", 0.7799, 0.6301, 0.9998], ["Si", 0.0992, 0.7004, 0.0015], ["O", 0.1875, 0.9787, 0.6691], ["O", 0.4111, 0.4185, 0.6402], ["Si", 0.3489, 0.9616, 0.6571], ["Si", 0.0685, 0.3356, 0.5621], ["O", 0.8478, 0.4519, 0.815], ["Si", 0.6094, 0.2869, 0.7557], ["O", 0.2402, 0.2826, 0.9767], ["O", 0.252, 0.1812, 0.8737], ["O", 0.8646, 0.8709, 0.5853], ["O", 0.6244, 0.7427, 0.5841], ["O", 0.1977, 0.3162, 0.5941], ["Ti", 0.2947, 0.2216, 0.5036], ["O", 0.9027, 0.999, 0.5156], ["O", 0.4236, 0.3405, 0.5242], ["O", 0.3367, 0.1663, 0.4499], ["O", 0.5157, 0.1636, 0.9008], ["O", 0.0508, 0.351, 0.4282], ["O", 0.0508, 0.7385, 0.6293], ["O", 0.3195, 0.07, 0.9485], ["Ti", 0.3794, 0.7744, 0.8953], ["O", 0.7751, 0.2548, 0.7596], ["O", 0.3735, 0.9476, 0.8759], ["O", 0.5048, 0.6795, 0.8628], ["O", 0.8546, 0.5947, 0.5932], ["O", 0.1409, 0.4201, 0.8587], ["Si", 0.6409, 0.5678, 0.483], ["O", 0.9358, 0.3597, 0.9557], ["Si", 0.8109, 0.4346, 0.6084], ["Si", 0.2961, 0.9669, 0.5663], ["Ti", 0.1089, 0.5343, 0.7091], ["O", 0.9383, 0.8773, 0.7097], ["O", 0.1216, 0.0411, 0.43], ["O", 0.055, 0.4903, 0.5453], ["Si", 0.5361, 0.7879, 0.5435], ["O", 0.6058, 0.1136, 0.4565], ["O", 0.754, 0.6406, 0.4543], ["O", 0.3933, 0.8006, 0.6626], ["Ti", 0.0774, 0.5917, 0.8661], ["Ti", 0.079, 0.8318, 0.6759], ["O", 0.7017, 0.2057, 0.8408], ["O", 0.8398, 0.9508, 0.4298], ["O", 0.0879, 0.4688, 0.766], ["Ti", 0.6, 0.3375, 0.5427], ["O", 0.6862, 0.1767, 0.5379], ["Si", 0.6116, 0.2749, 0.8776], ["Si", 0.8384, 0.4502, 0.9261], ["O", 0.7595, 0.7512, 0.655], ["O", 0.5768, 0.3153, 0.7067], ["Ti", 0.8487, 0.2685, 0.8111], ["O", 0.984, 0.6584, 0.4292], ["Si", 0.2579, 0.4405, 0.6233], ["O", 0.937, 0.603, 0.7179], ["O", 0.1417, 0.4487, 0.6605], ["O", 0.7065, 0.4545, 0.5136], ["Ti", 0.0758, 0.6411, 0.5777], ["Ti", 0.7206, 0.0466, 0.5003], ["Si", 0.7761, 0.7461, 0.6058], ["O", 0.6493, 0.055, 0.9781], ["Ti", 0.3952, 0.6895, 0.709], ["O", 0.46, 0.615, 0.9773], ["Si", 0.3635, 0.0937, 0.9001], ["O", 0.7777, 0.265, 0.4303], ["O", 0.3228, 0.5562, 0.809], ["O", 0.65, 0.4023, 0.5945], ["O", 0.2632, 0.2962, 0.7971], ["O", 0.3652, 0.0135, 0.6097], ["O", 0.5538, 0.4854, 0.4495], ["O", 0.9566, 0.1212, 0.9769], ["O", 0.1484, 0.5565, 0.9779], ["O", 0.3937, 0.8292, 0.9502], ["O", 0.4264, 0.8165, 0.7476], ["Si", 0.9829, 0.9088, 0.5502], ["O", 0.5507, 0.8452, 0.4275], ["O", 0.5506, 0.3426, 0.9787], ["O", 0.7781, 0.4361, 0.6574], ["O", 0.617, 0.9138, 0.521], ["O", 0.744, 0.7794, 0.9776], ["O", 0.3079, 0.4956, 0.7306], ["O", 0.9261, 0.5526, 0.8975], ["O", 0.5557, 0.5963, 0.6957], ["O", 0.7673, 0.6973, 0.7673], ["O", 0.2579, 0.7521, 0.4284], ["O", 0.1149, 0.2439, 0.522], ["O", 0.0445, 0.761, 0.5354], ["Ti", 0.7874, 0.7722, 0.7126], ["Ti", 0.9107, 0.5901, 0.7806], ["O", 0.128, 0.9737, 0.5691], ["O", 0.0516, 0.8443, 0.9774], ["O", 0.2121, 0.6956, 0.8899], ["O", 0.5673, 0.4238, 0.7824], ["O", 0.5296, 0.1445, 0.7677], ["Ti", 0.5147, 0.987, 0.7367], ["Si", 0.2532, 0.4486, 0.7765], ["Si", 0.1692, 0.2684, 0.8393], ["O", 0.5044, 0.3939, 0.8633], ["O", 0.2451, 0.5819, 0.5964], ["O", 0.319, 0.4455, 0.4287], ["O", 0.1885, 0.7072, 0.7061], ["O", 0.7555, 0.5403, 0.9588], ["Ti", 0.4981, 0.5314, 0.8269], ["O", 0.5408, 0.6656, 0.5095], ["O", 0.9212, 0.3249, 0.5889], ["O", 0.3762, 0.8243, 0.5536], ["Ti", 0.583, 0.439, 0.6664], ["O", 0.6751, 0.9213, 0.7222], ["O", 0.022, 0.2038, 0.8257], ["O", 0.0168, 0.6766, 0.819], ["O", 0.7296, 0.3482, 0.9051], ["O", 0.4383, 0.0515, 0.6892], ["O", 0.3445, 0.0725, 0.5306]]}, "definitions": "The barrier for holes is the channel's valence edge less the insulator's, and that for electrons is the insulator's conduction edge less the channel's. By our own rule, the glass's valence edge passes over one filled level for every 20 anions, which in oxides usually puts it 0.2 to 0.7 eV under the highest, and with nitrogen can put it further. Its conduction edge passes over up to as many empty levels that are spread over fewer than ten atoms.", "run_times": ["r²SCAN and HSE06 on the channel's crystal in our DFT code (8 atoms): 9 s on 16 vCPUs (AMD EPYC).", "melt, quench and vibrations of the glass with PET-MAD, 6 runs (108 atoms): 1,523 to 1,794 s each on 4 vCPUs (AMD EPYC).", "r²SCAN relaxation of the glass in our DFT code, 6 runs (108 atoms): 120 to 545 s each on 16 vCPUs (AMD EPYC, Intel Xeon).", "levels of the glass in our DFT code, once with HSE06 and twice with dielectric-dependent PBE0, 6 runs (108 atoms): 301 to 599 s each on 16 vCPUs (AMD EPYC, Intel Xeon).", "melt and quench of the insulator on the channel with PET-MAD, 10 runs (240 atoms): 1,081 to 1,509 s each on 16 vCPUs (AMD EPYC).", "r²SCAN relaxation of the stack in our DFT code, 10 runs (240 atoms): 93 to 221 s each on 16 vCPUs (AMD EPYC, Intel Xeon)."]}